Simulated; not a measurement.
{"formula": "Rb2TlVOF5", "space_group": "I4mm", "property": "effective masses", "method": {"name": "r²SCAN+U without spin–orbit coupling or phonons, as the bare bands' conductivity masses, averaged over each edge's carriers at 300 K", "program": "The DFT code and BoltzTraP2 26.3.1"}, "notes": ["A carrier's mass is the harmonic mean over directions.", "The distance to the next band is the least at one k-point, among the states within 0.1 eV of the edge.", "A density-of-states mass is that of one band with both spins which would hold as many carriers.", "The moments are held in their order, which a real crystal may have lost at 300 K. Another order, even of nearly the same energy, can halve or double a heavy mass.", "Values are capped at 50 mₑ. A heavier mass is only rough, and the interpolation's noise can make it far too light.", "These masses can depend strongly on the U, and with the same U two codes differed by a quarter in one of our tests. Real carriers in such a crystal may hop as small polarons, which are left out.", "Coordinates of k are in the reciprocal axes of the conventional cell.", "The remaining notes are on the crystal's structure and ground state.", "In our tests on five chlorides and bromides, the gap in r²SCAN with a U was up to 1.5 eV too narrow. We have tested no fluoride, whose gap may be several eV too narrow.", "r²SCAN+U can choose the wrong magnetic order, or give one to a crystal that really has none.", "A U can give moments to a compound with one d electron that really has none, as it does the metal SrVO₃, and VO₂, whose ions really pair."], "caution": "Some of these results are doubtful; see the notes after them.", "values": {"electron_mass_mₑ": 21, "electron_masses_by_direction_mₑ": {"in the ab plane": 18, "along c": 34}, "electron_density_of_states_mass_mₑ": 16, "effective_density_of_conduction_states_at_300_K_per_cm3": 1.5e+21, "conduction_bottom_at": "near k = (0.5, 0.5, 0.4)", "distance_to_the_next_conduction_band_of_its_spin_eV": 0.0, "distance_to_the_conduction_bottom_of_the_other_spin_eV": 0.76, "hole_mass_mₑ": 40, "hole_masses_by_direction_mₑ": {"in the ab plane": 27, "along c": "over 50"}, "hole_density_of_states_mass_mₑ": 15, "effective_density_of_valence_states_at_300_K_per_cm3": 1.5e+21, "valence_top_at": "near k = (0.5, 0.5, 0.4)", "distance_to_the_next_valence_band_of_its_spin_eV": 0.95, "distance_to_the_valence_top_of_the_other_spin_eV": 1.0}, "structure": {"cell": {"a": 6.404, "c": 8.982}, "sites": [["Rb", "4b", 0, 0.5, 0], ["Tl", "2a", 0, 0, 0.2431], ["V", "2a", 0, 0, 0.7533], ["O", "2a", 0, 0, 0.9364], ["F", "2a", 0, 0, 0.5275], ["F", "8c", 0.2119, 0.2119, 0.726]], "relaxed_in": "r²SCAN+U (U = 1 eV on V)", "starting_structure": "a calculated one from the Alexandria database"}, "ground_state": {"method": "r²SCAN+U", "program": "dft", "energy_above_hull_meV_per_atom": 29, "magnetic_order": "ferromagnetic", "kind_of_order_is_decided_in_this_method": false}, "notes_on_the_results": {"notes": ["Holes, whose edge lies at a point near k = (0.5, 0.5, 0.4): 27.3 mₑ in the ab plane and 610 along c, with a harmonic mean of 40.1. Their density-of-states mass, that of one band with both spins which would hold as many carriers as all their valleys do, is 15.2 mₑ. At the edge's own wavevector, the next band of its spin lies 1.22 eV lower. Among the states within 0.1 eV of the edge, that vertical distance falls to about 0.95 eV. The other spin's edge lies about 1.00 eV lower.", "The gap of these bands, 2.38 eV, is well under HSE06's, 4.21, but HSE06 can overstate the gaps of such compounds, so either may be the nearer.", "The remaining notes are on the crystal's structure and ground state.", "The magnetic order is undecided, since the lowest states are too close to rank with confidence.", "The gap depends on the order: in r²SCAN+U and on the same k-points, another state, with opposed spins and no net moment, has a gap that is 0.06 eV wider."], "on_the_method": {"known_error": "We have no test on magnets or on bands as narrow as its electrons' and holes', whose masses depend strongly on the functional and the U, and whose real carriers often hop as small polarons."}}, "run_times": {"this_property": ["r²SCAN+U single point with band energies, 4 runs (10 atoms, 6×6×6 k-mesh, spin-polarised): from 16 s (bands at 40 k-points) to 62 s (bands at 320 k-points) on 16 vCPUs (Intel Xeon), summing to 2.4 min.", "r²SCAN+U single point with band energies (10 atoms, 6×6×6 k-mesh, bands at 1 k-point, spin-polarised): 37 s on 4 vCPUs (Intel Xeon).", "BoltzTraP2, band interpolation and Boltzmann transport (10 atoms, 3 bands, 76 irreducible k-points): 3 s on 4 vCPUs (Intel Xeon).", "Together these used 40 vCPU-minutes."]}}